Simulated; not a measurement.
{"series": "Guests making the same hops into vacancies of amorphous Ni₅₀Zr₅₀, in which only the guest changes", "guest": "Ga", "host": "amorphous Ni₅₀Zr₅₀", "what": "One Ga atom on a site of Ni or Zr, hopping into a vacancy of that site's element beside it. A real glass needn't diffuse by vacancies, which can close up, above all when it's warm.", "method": "Plane-wave PAW DFT in our DFT code, in neutral cells at the host's own lattice, with a Gaussian smearing of 0.1 eV and no vibrational terms. r²SCAN relaxed the atoms to about 0.025 eV/Å, and ran climbing-image elastic bands to 0.06, at the one k-point (¼, ¼, ¼) and without the program's default test that a top has only one unstable direction. Its energies are single points with a search for lower electronic states, on a shifted 2×2×2 mesh, with a smooth cutoff centred on 510 eV, and are extrapolated to no smearing. PBEsol and RPBE have the same structures, scaled to the host's volume in that functional, with no relaxation or search of their own, so a very low barrier can come out negative. They start from r²SCAN's state, or for a foreign guest from V to Ni afresh, with a moment on it.", "search": "The learned potential PET-MAD-S 1.6 tried 96 random vacancies, each with up to three of its nearest like atoms. 54 stayed open at both ends of a hop with a barrier, and each took its easiest such hop. r²SCAN ran 12 of them for the host's own atom, and these are among those that it confirmed. So they aren't a fair sample of all its sites, and probably favour that atom over a guest. A guest starts from that atom's band. The potential also relaxed three bowed paths for it, and r²SCAN ran the lowest that went another way, if that was about as low. Other neighbours' hops, and the vacancy's way back round the guest, weren't tried.", "definitions": "The substitution energy is that of exchanging a host atom for the guest, with both elements as reservoirs. It and the binding count from any lower state to which the host relaxed once its atom was put back (host_settled_by_eV). A vacancy's formation energy is against its own element too. The binding is positive where the guest makes the vacancy cheaper to form. The barrier is the path's top over its start. The activation over the host's own atom is the guest's barrier, less that atom's on the same hop and less the binding. An element's reference is its crystal, relaxed in each functional: orthorhombic (α) Ga; face-centred cubic Ni (μB an atom: 0.7 in r²SCAN, 0.6 in PBEsol, 0.7 in RPBE); hexagonal close-packed Zr. A rate is (kT/h) exp(−barrier/kT), with that prefactor assumed, for a guest that is already at the start. It ignores the hop back, and so is no rate of diffusion. Neighbours lie within 0.45 Å of the sum of the two covalent radii. Charges and volumes are Bader's, and are null where the program warned of unstable basins at or beside the guest, and for Be, whose charges proved erratic. Moments are Hirshfeld's, and in a host that is otherwise no magnet a small one on the cell alone may be an artefact. atoms_near lists those within 3.6 Å of the guest, by their x, y and z from it in Å. band is at the one k-point, and gives each image's distance of the guest from its start in Å, and its energy in eV. Of the other bands, an unfinished one was usually stopped as too high, so its top is no saddle, and one to no well ends under 0.05 eV below its top. band's_warnings are the program's own codes. estimated_change_at_a_relaxed_volume_eV comes from the pressures and the bulk modulus, and isn't included in any value.", "lab_check": "This missed its check. In 14 cases in glasses of metals alone, changes between guests in the main method's mean activation over the host's own atom were set against those in measured activation energies of diffusion (Hahn et al., 1987; Dörner and Mehrer, 1991; Sharma et al., 1994; Faupel et al., 2003). They were off by a mean of 0.28 eV, or 99% of their measured size, and 3 of the 6 over 0.3 eV had the right sign. No barrier, binding, substitution energy or vacancy's energy was checked by itself.", "known_errors": "Sites differ, and one guest's barriers in one host scatter by a median 60% of their mean. A missed path leaves a barrier too high. Twice as many bowed paths from another seed moved 48 barriers by a mean of 0.000 eV (0.0% of their mean size). Going from the one k-point to the mesh moved 1309 barriers of voids and vacancies by a mean of 0.05 eV (5% of their mean size), and a 3×3×3 mesh then moved 16 voids' barriers by a mean of 0.02 eV (1% of their mean size). VASP's r²SCAN, on the same structures, differed from 23 barriers by a mean of 0.005 eV (0.5% of their mean size). The test of a top's order left 13 voids' barriers unchanged, 12 of them in metallic glasses. Three more, in trial cells of nitrides, gave no comparison, as the repeat found a lower start. No larger cell was tried.", "the_host": {"cells": "3 periodic cells with no surface, chosen from four or five for a low energy and no strong Bragg peak, though so small a cell can be partly ordered or demixed. Learned potentials quenched them from the melt (NEP89, under 1 GPa, at about 1, 20 and 30 K/ps). The learned PET-MAD-S 1.6 annealed each briefly and kept whichever of 380 or more local disturbances, swaps of unlike atoms among them, lowered it, and r²SCAN relaxed it to about zero stress. Such a glass can still settle further, and a deposited film can be more porous, less pure or crystalline.", "atoms_in_a_cell": {"Ni": 50, "Zr": 50}, "in_r²SCAN_without_spin": {"density_g_cm3": 7.52, "one_cell's_rough_bulk_modulus_GPa": 140, "states_at_the_Fermi_level_per_eV_and_atom": 0.84, "mean_Bader_charges_e": {"Ni": -1.28, "Zr": 1.28}}}, "over_the_hops": {"on_Ni_sites": {"substitution_energy_eV": {"count": 2, "mean": {"r²SCAN": -0.07, "PBEsol": 0.02, "RPBE": 0.11}, "r²SCAN's_range": [-0.15, 0.02], "r²SCAN's_standard_error": 0.08, "methods'_agreement_beyond_0.05_eV": {"on_each_member's_sign": {"agree": 0, "disagree": 0, "too_close_to_tell": 2}, "on_each_pair's_order": {"agree": 1, "disagree": 0}}}, "binding_to_the_vacancy_eV": {"count": 2, "mean": {"r²SCAN": 0.1, "PBEsol": 0.08, "RPBE": 0.07}, "r²SCAN's_range": [0.05, 0.15], "r²SCAN's_standard_error": 0.05, "methods'_agreement_beyond_0.05_eV": {"on_each_member's_sign": {"agree": 1, "disagree": 0, "too_close_to_tell": 1}, "on_each_pair's_order": {"agree": 1, "disagree": 0}}}, "barrier_eV": {"count": 2, "mean": {"r²SCAN": 0.46, "PBEsol": 0.42, "RPBE": 0.4}, "r²SCAN's_range": [0.08, 0.83], "r²SCAN's_standard_error": 0.37, "methods'_agreement_beyond_0.05_eV": {"on_each_member's_sign": {"agree": 2, "disagree": 0}, "on_each_pair's_order": {"agree": 1, "disagree": 0}}}, "activation_over_the_host's_own_atom_eV": {"count": 2, "mean": {"r²SCAN": -0.03, "PBEsol": -0.07, "RPBE": -0.06}, "r²SCAN's_range": [-0.14, 0.07], "r²SCAN's_standard_error": 0.11, "methods'_agreement_beyond_0.05_eV": {"on_each_member's_sign": {"agree": 2, "disagree": 0}, "on_each_pair's_order": {"agree": 1, "disagree": 0}}}}, "on_Zr_sites": {"substitution_energy_eV": {"count": 2, "mean": {"r²SCAN": -0.62, "PBEsol": -0.58, "RPBE": -0.48}, "r²SCAN's_range": [-0.63, -0.62], "r²SCAN's_standard_error": 0.0, "methods'_agreement_beyond_0.05_eV": {"on_each_member's_sign": {"agree": 2, "disagree": 0}, "on_each_pair's_order": {"agree": 0, "disagree": 0, "too_close_to_tell": 1}}}, "binding_to_the_vacancy_eV": null, "barrier_eV": null, "activation_over_the_host's_own_atom_eV": null}}, "hops": [{"hop": 1, "cell": 1, "between_sites_of": "Ni", "barrier_eV": {"r²SCAN": 0.08, "PBEsol": 0.05, "RPBE": 0.06}, "end_over_start_eV": {"r²SCAN": -0.3, "PBEsol": -0.38, "RPBE": -0.28}, "substitution_energy_eV": {"r²SCAN": -0.15, "PBEsol": -0.04, "RPBE": 0.03}, "binding_to_the_vacancy_eV": {"r²SCAN": 0.05, "PBEsol": 0.02, "RPBE": 0.02}, "activation_over_the_host's_own_atom_eV": {"r²SCAN": -0.14, "PBEsol": -0.21, "RPBE": -0.18}, "barrier_of_the_host's_own_atom_eV": {"r²SCAN": 0.18, "PBEsol": 0.24, "RPBE": 0.22}, "vacancy's_formation_energy_with_no_guest_eV": {"r²SCAN": 1.71, "PBEsol": 1.78, "RPBE": 1.68}, "log10_of_the_hop's_rate_per_s": {"100 °C": {"r²SCAN": 11.8, "PBEsol": 12.2, "RPBE": 12.1, "spread": 0.4}, "400 °C": {"r²SCAN": 12.5, "PBEsol": 12.8, "RPBE": 12.7, "spread": 0.3}}, "in_r²SCAN": {"with_no_vacancy": {"distance_from_the_site_Å": 0.3, "neighbours": {"Ni": {"count": 2, "shortest_Å": 2.44, "mean_Å": 2.52}, "Zr": {"count": 8, "shortest_Å": 2.72, "mean_Å": 2.92}}, "charge_e": -1.27, "volume_Å³": 21.1, "moment_μB": 0.0}, "at_the_start": {"neighbours": {"Ni": {"count": 1, "shortest_Å": 2.59, "mean_Å": 2.59}, "Zr": {"count": 7, "shortest_Å": 2.74, "mean_Å": 2.85}}, "charge_e": -1.46, "volume_Å³": 24.4, "moment_μB": 0.0, "atoms_near": "Ni -1.58 -1.69 1.14; Zr -1.79 -1.43 -1.51; Zr 2.58 -0.25 0.99; Zr -1.21 0.51 2.46; Zr 1.04 -2.56 -0.51; Zr 0.94 2.63 0.46; Zr -0.71 1.63 -2.34; Zr 2.06 -0.01 -2.25; Zr 0.54 -2.21 2.56"}, "at_the_top": {"neighbours": {"Ni": {"count": 1, "shortest_Å": 2.54, "mean_Å": 2.54}, "Zr": {"count": 6, "shortest_Å": 2.78, "mean_Å": 2.87}}, "charge_e": -1.24, "volume_Å³": 24.6, "moment_μB": 0.0, "atoms_near": "Ni -1.34 -1.89 1.03; Zr -1.61 -1.55 -1.66; Zr 1.20 2.55 0.19; Zr 2.74 -0.37 0.70; Zr -0.96 0.08 2.70; Zr 1.17 -2.60 -0.69; Zr -0.42 1.44 -2.54; Ni 1.18 1.75 2.64; Zr 2.36 -0.16 -2.57; Zr 0.88 -2.46 2.40"}, "moving_most_across_the_top": "Zr, 2.9 Å from the guest", "at_the_end": {"neighbours": {"Ni": {"count": 1, "shortest_Å": 2.59, "mean_Å": 2.59}, "Zr": {"count": 8, "shortest_Å": 2.76, "mean_Å": 2.93}}, "charge_e": -1.29, "volume_Å³": 23.5, "moment_μB": 0.0}, "jump_Å": 2.11, "neighbours_left_behind": 4, "other_atoms_that_moved_over_1_Å": [], "band": [[0.0, 0.0], [0.5, 0.1], [0.6, -0.01], [0.7, -0.05], [1.0, 0.04], [1.6, -0.13], [1.8, -0.22], [1.9, -0.2], [2.0, -0.27], [2.1, -0.35]], "moved_with_spin": false, "rise_in_the_cell's_pressure_from_start_to_top_GPa": -0.05, "estimated_change_at_a_relaxed_volume_eV": {"barrier": 0.0}}}, {"hop": 2, "cell": 1, "between_sites_of": "Zr", "no_barrier": "The guest hardly rests at its start, as its path rises by under 0.05 eV, on the band or in the single points.", "no_binding": "The pair falls from its start with hardly any barrier, so that is no resting place.", "substitution_energy_eV": {"r²SCAN": -0.63, "PBEsol": -0.6, "RPBE": -0.48}, "barrier_of_the_host's_own_atom_eV": {"r²SCAN": 0.15, "PBEsol": 0.15, "RPBE": 0.18}, "vacancy's_formation_energy_with_no_guest_eV": {"r²SCAN": 2.95, "PBEsol": 3.17, "RPBE": 2.8}, "in_r²SCAN": {"with_no_vacancy": {"distance_from_the_site_Å": 0.3, "neighbours": {"Ni": {"count": 4, "shortest_Å": 2.45, "mean_Å": 2.52}, "Zr": {"count": 7, "shortest_Å": 2.96, "mean_Å": 3.12}}, "charge_e": -0.32, "volume_Å³": 17.9, "moment_μB": 0.0}, "at_the_start": {"neighbours": {"Ni": {"count": 4, "shortest_Å": 2.45, "mean_Å": 2.53}, "Zr": {"count": 5, "shortest_Å": 2.88, "mean_Å": 3.05}}, "charge_e": -0.22, "volume_Å³": 19.0, "moment_μB": 0.0, "atoms_near": "Ni 2.13 0.45 1.12; Ni -2.48 0.07 -0.14; Ni 1.05 2.25 -0.50; Ni 0.83 -1.91 -1.65; Zr -1.68 -1.95 -1.29; Zr -1.61 2.52 -0.21; Zr 2.51 0.24 -1.67; Zr 2.25 -2.09 0.64; Ni -0.14 -3.07 0.64; Zr -1.92 -1.81 1.88; Zr 0.74 -0.19 3.38; Zr 0.90 2.74 2.01"}}}, {"hop": 3, "cell": 2, "between_sites_of": "Zr", "no_barrier": "Beside this guest, a host atom (Zr) moved into the vacancy, so the guest doesn't make this hop.", "no_binding": "The vacancy didn't stay open beside this guest.", "substitution_energy_eV": {"r²SCAN": -0.62, "PBEsol": -0.57, "RPBE": -0.48}, "barrier_of_the_host's_own_atom_eV": {"r²SCAN": 0.14, "PBEsol": 0.2, "RPBE": 0.16}, "vacancy's_formation_energy_with_no_guest_eV": {"r²SCAN": 1.67, "PBEsol": 1.68, "RPBE": 1.5}, "in_r²SCAN": {"with_no_vacancy": {"distance_from_the_site_Å": 0.1, "neighbours": {"Ni": {"count": 6, "shortest_Å": 2.51, "mean_Å": 2.64}, "Zr": {"count": 6, "shortest_Å": 2.84, "mean_Å": 3.02}}, "charge_e": -0.41, "volume_Å³": 17.0, "moment_μB": 0.0}, "at_the_start": {"neighbours": {"Ni": {"count": 5, "shortest_Å": 2.41, "mean_Å": 2.52}, "Zr": {"count": 5, "shortest_Å": 2.79, "mean_Å": 2.97}}, "charge_e": -0.49, "volume_Å³": 17.3, "moment_μB": 0.0, "atoms_near": "Ni 2.18 0.86 -0.55; Ni 0.10 2.04 -1.33; Ni 0.29 -1.87 1.63; Ni 1.51 0.37 2.05; Ni 0.58 -0.13 -2.61; Zr 0.43 -2.42 -1.32; Zr 0.15 2.37 1.51; Zr -2.14 -0.15 -1.94; Zr -2.05 -0.71 2.03; Ni -2.22 -2.29 -0.26; Zr 2.81 -1.65 0.97; Zr -2.79 2.09 0.23"}}}, {"hop": 4, "cell": 3, "between_sites_of": "Ni", "barrier_eV": {"r²SCAN": 0.83, "PBEsol": 0.78, "RPBE": 0.75}, "end_over_start_eV": {"r²SCAN": 0.19, "PBEsol": 0.29, "RPBE": 0.26}, "substitution_energy_eV": {"r²SCAN": 0.02, "PBEsol": 0.07, "RPBE": 0.18}, "binding_to_the_vacancy_eV": {"r²SCAN": 0.15, "PBEsol": 0.13, "RPBE": 0.12}, "activation_over_the_host's_own_atom_eV": {"r²SCAN": 0.07, "PBEsol": 0.06, "RPBE": 0.05}, "barrier_of_the_host's_own_atom_eV": {"r²SCAN": 0.6, "PBEsol": 0.59, "RPBE": 0.57}, "vacancy's_formation_energy_with_no_guest_eV": {"r²SCAN": 1.24, "PBEsol": 1.26, "RPBE": 1.25}, "log10_of_the_hop's_rate_per_s": {"100 °C": {"r²SCAN": 1.7, "PBEsol": 2.3, "RPBE": 2.8, "spread": 1.1}, "400 °C": {"r²SCAN": 7.0, "PBEsol": 7.3, "RPBE": 7.6, "spread": 0.6}}, "in_r²SCAN": {"with_no_vacancy": {"distance_from_the_site_Å": 0.1, "neighbours": {"Ni": {"count": 2, "shortest_Å": 2.65, "mean_Å": 2.67}, "Zr": {"count": 8, "shortest_Å": 2.72, "mean_Å": 2.86}}, "charge_e": -1.38, "volume_Å³": 21.3, "moment_μB": 0.0}, "at_the_start": {"neighbours": {"Ni": {"count": 1, "shortest_Å": 2.64, "mean_Å": 2.64}, "Zr": {"count": 8, "shortest_Å": 2.72, "mean_Å": 2.82}}, "charge_e": -1.67, "volume_Å³": 23.1, "moment_μB": 0.0, "atoms_near": "Ni 0.61 2.32 1.12; Zr 2.27 1.04 -1.08; Zr -2.52 -0.97 -0.54; Zr -1.73 1.36 1.67; Zr 0.95 -2.57 -0.52; Zr 1.85 0.25 2.09; Zr -0.86 2.15 -1.60; Zr -0.93 -1.91 2.00; Zr 0.28 -0.58 -2.91"}, "at_the_top": {"neighbours": {"Ni": {"count": 1, "shortest_Å": 2.8, "mean_Å": 2.8}, "Zr": {"count": 8, "shortest_Å": 2.72, "mean_Å": 2.99}}, "charge_e": -1.33, "volume_Å³": 24.3, "moment_μB": 0.0, "atoms_near": "Zr 0.63 2.61 0.45; Zr 0.33 -1.05 2.53; Zr -0.98 -1.04 -2.39; Ni 2.46 0.24 1.33; Zr -2.67 -0.98 0.40; Zr 2.42 -0.18 -1.58; Zr -0.56 -3.12 0.10; Ni 0.75 1.56 2.77; Zr 0.35 2.13 -2.53; Zr -2.74 2.00 -0.10"}, "moving_most_across_the_top": "the guest", "at_the_end": {"neighbours": {"Ni": {"count": 2, "shortest_Å": 2.79, "mean_Å": 2.81}, "Zr": {"count": 7, "shortest_Å": 2.78, "mean_Å": 2.89}}, "charge_e": -1.21, "volume_Å³": 22.2, "moment_μB": 0.0}, "jump_Å": 3.42, "neighbours_left_behind": 6, "other_atoms_that_moved_over_1_Å": [], "band": [[0.0, 0.0], [0.1, 0.07], [0.5, 0.3], [1.3, 0.46], [1.9, 0.62], [2.5, 0.75], [2.9, 0.6], [3.3, 0.39], [3.4, 0.34], [3.4, 0.28]], "moved_with_spin": false, "rise_in_the_cell's_pressure_from_start_to_top_GPa": 0.17, "estimated_change_at_a_relaxed_volume_eV": {"barrier": 0.0}}}], "run_times": ["r²SCAN relaxations and elastic bands in our DFT code, for a hop into a vacancy, 3 runs (99 atoms): 35 to 52 s each on one H200.", "searches for lower electronic states, and single points in r²SCAN, PBEsol and RPBE, in our DFT code, 7 runs (99 to 100 atoms): 38 to 144 s each on one H200.", "a search for paths on the learned potential PET-MAD-S 1.6, 4 runs (99 atoms): 294 to 752 s each on 4 vCPUs (AMD EPYC).", "r²SCAN relaxations and elastic bands in our DFT code, for a hop into a vacancy, 5 runs (99 atoms): 28 to 135 s each on one H100.", "searches for lower electronic states, and single points in r²SCAN, PBEsol and RPBE, in our DFT code, 8 runs (99 to 100 atoms): 42 to 139 s each on one H100.", "r²SCAN relaxations in our DFT code, of a guest on the host's site, 4 runs (100 atoms): 157 to 285 s each on 8 vCPUs (AMD EPYC 9755).", "r²SCAN relaxation of an element's crystal in our DFT code, 3 runs (1 to 4 atoms): 7 to 23 s each on 8 vCPUs (AMD EPYC).", "PBEsol relaxation of an element's crystal in our DFT code, 3 runs (1 to 4 atoms): 7 to 18 s each on 8 vCPUs (AMD EPYC).", "RPBE relaxation of an element's crystal in our DFT code, 3 runs (1 to 4 atoms): 8 to 18 s each on 8 vCPUs (AMD EPYC)."]}